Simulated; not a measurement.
{"material": "amorphous Hf₂Si₂O₅N₂", "defect": "Cl in place of O", "method": "These results are calculated by density functional theory, in the hybrid HSE06 unless a key names another functional. The film is modelled by 6 periodic cells, with no surface, which were chosen from 12 for a low energy, a wide gap and few dangling bonds. First the learned potential PET-MAD-S 1.6 quenched them from the melt at about 70 K/ps, with springs to keep hot anions from pairing. r²SCAN then aged each by keeping whichever of over 100 local disturbances lowered it, and r²SCAN+rVV10 relaxed it to zero stress. Plain r²SCAN then relaxed its atoms once more. Each site is a random O atom of a cell. The film only relaxes about the defect, and isn't melted or annealed with it, so an impurity that was there during growth may be bonded otherwise. Our plane-wave PAW DFT code relaxed each charge at fixed volume and spin, first in r²SCAN (500 eV) from distorted starts and from the neighbouring charges' structures, and then in HSE06 (450 eV) from the best of those, at Γ. Spin–orbit coupling and zero-point motion are left out. Charged cells have Kumagai and Oba's correction, and vertical levels that of Gake et al., both in our own code, with the film's dielectric constants from perturbation theory in r²SCAN, at Γ in one to three of its cells.", "known_error": "In our tests, mostly on vacancies, H and main-group guests in oxides and nitrides, a site's thermodynamic level in HSE06 moved by 0.05 eV in VASP at the same structures (root mean square), by 0.2 in a cell four times as large, and by 0.2 with 60% more starts, which moved a mean of six sites by 0.1. Most hardly moved, and a few by 1 eV or more. Those starts moved HSE06's vertical levels by 0.4 eV, and formation energies in both HSE06 and r²SCAN by 0.2, apart from two sites in Si₃N₄. Where we compared them, HSE06's gaps of such cells lay from about 1.5 eV under measured ones (SiO₂ and AlN) to about 1 over (Nb₂O₅), so whether a level near an edge is in a real film's gap isn't settled.", "check_against_measurements": "We found no measured level of an identified defect in an amorphous nitride. In HSE06, eleven vertical levels in amorphous oxides were 0.9 eV from measured absorption, photoemission and detrapping energies (root mean square), which misses our bar of 0.6, though an absorption also has the attraction that these leave out. The error in a change was 1.2 eV, against 2.1 for predicting none. HSE06's thermodynamic levels in two silicate glasses failed against redox potentials in melts: under 80% of pairs were in order, and changes were worse than predicting none. A melt compensates each charge and these cells don't, and the errors follow the defect's charge, by about 1 eV for each unit.", "definitions": "A level is the Fermi level at which two relaxed charges are equal in energy, whatever barrier lies between them. A vertical level keeps the atoms of its first charge, and has no attraction between electron and hole. Each method's edges are its own highest filled and lowest empty levels of the same cell with nothing added. They can be tail states, and they and the film's own traps can lie on the miscoordinated atoms that a fast quench leaves. U is the level at which a charge gains an electron less that at which it loses one. It is given only at sites where every carrier is on or beside the defect, so its mean needn't be the difference of the mean levels. A carrier counts as spread if under about half of it lies in a sphere of 15 atoms' volume. So small a cell can't hold a shallow, hydrogen-like state. A state with no unpaired electron is spin-restricted. Each method has its own state of each charge, which is the lowest that it found, except that one with a spread carrier has to be 0.7 eV lower to count, and one with a carrier trapped elsewhere 0.5 eV. Charges that weren't tried can be lower, as the film itself can trap further carriers. A bond is any contact within 0.45 Å of the covalent radii's sum that no third atom bridges at over 80°. Formation energies have the Fermi level at the method's own valence edge, and exchange atoms with Cl₂ molecules and O₂ molecules. They leave out what the glass itself gained, where undoing the defect shows a gain.", "charges_tried": ["+1", "0", "−1"], "sites": 6, "levels": [{"charges": "+1/0", "above_valence_edge_in_hse06_ev": {"mean": 3.44, "standard_deviation": 0.38, "sites": 6}, "below_conduction_edge_in_hse06_ev": {"mean": 0.94, "standard_deviation": 0.24, "sites": 6}, "above_valence_edge_by_site_in_hse06_ev": [3.84, 2.94, 3.13, 3.26, 3.82, 3.65], "above_valence_edge_where_all_carriers_are_on_or_beside_the_defect_in_hse06_ev": {"mean": 3.53, "standard_deviation": 0.36, "sites": 3}, "above_valence_edge_in_r2scan_ev": {"mean": 2.74, "standard_deviation": 0.36, "sites": 6}, "notes_on_hse06": ["At 3 of the 6 sites a carrier lies mainly on the film's atoms beyond the defect's first neighbours at charge 0, in a trap that the film has anyway or that the defect made.", "At 1 of the 6 sites the spin changes on the atoms beside the Cl, and hardly on the Cl itself."]}, {"charges": "0/−1", "above_valence_edge_in_hse06_ev": {"mean": 3.01, "standard_deviation": 0.58, "sites": 6}, "below_conduction_edge_in_hse06_ev": {"mean": 1.37, "standard_deviation": 0.59, "sites": 6}, "above_valence_edge_by_site_in_hse06_ev": [3.87, 3.18, 2.42, 3.34, 2.34, 2.92], "above_valence_edge_where_all_carriers_are_on_or_beside_the_defect_in_hse06_ev": {"mean": 2.63, "standard_deviation": 0.41, "sites": 2}, "above_valence_edge_in_r2scan_ev": {"mean": 2.24, "standard_deviation": 0.42, "sites": 5}, "notes_on_hse06": ["At 3 of the 6 sites a carrier lies mainly on the film's atoms beyond the defect's first neighbours at charge 0 and −1, in a trap that the film has anyway or that the defect made.", "At 1 of the 6 sites a carrier lies mainly on the film's atoms beyond the defect's first neighbours at charge −1, in a trap that the film has anyway or that the defect made.", "At 1 of the 6 sites the spin changes on the atoms beside the Cl, and hardly on the Cl itself."]}, {"charges": "+1/−1", "above_valence_edge_in_hse06_ev": {"mean": 3.23, "standard_deviation": 0.36, "sites": 6}, "below_conduction_edge_in_hse06_ev": {"mean": 1.16, "standard_deviation": 0.31, "sites": 6}, "above_valence_edge_by_site_in_hse06_ev": [3.85, 3.06, 2.78, 3.3, 3.08, 3.28], "above_valence_edge_where_all_carriers_are_on_or_beside_the_defect_in_hse06_ev": {"mean": 3.18, "standard_deviation": 0.14, "sites": 2}, "above_valence_edge_in_r2scan_ev": {"mean": 2.44, "standard_deviation": 0.19, "sites": 5}, "notes_on_hse06": ["At 4 of the 6 sites a carrier lies mainly on the film's atoms beyond the defect's first neighbours at charge −1, in a trap that the film has anyway or that the defect made."]}], "vertical_levels": [{"from_charge": "0", "to_charge": "+1", "above_valence_edge_in_hse06_ev": {"mean": 1.48, "standard_deviation": 0.25, "sites": 3}, "below_conduction_edge_in_hse06_ev": {"mean": 2.92, "standard_deviation": 0.31, "sites": 3}, "above_valence_edge_by_site_in_hse06_ev": [null, null, 1.22, null, 1.51, 1.72], "notes_on_hse06": ["At 3 of the 6 sites there is no value, as a carrier lay away from the defect, the orbital nearest the gap wasn't the defect's, the changed state wasn't found on it, or a calculation failed. The mean leaves such sites out."]}, {"from_charge": "0", "to_charge": "−1", "above_valence_edge_in_hse06_ev": {"mean": 4.43, "standard_deviation": 0.14, "sites": 3}, "below_conduction_edge_in_hse06_ev": {"mean": -0.03, "standard_deviation": 0.2, "sites": 3}, "above_valence_edge_by_site_in_hse06_ev": [null, null, 4.26, null, 4.5, 4.52], "notes_on_hse06": ["At 3 of the 6 sites there is no value, as a carrier lay away from the defect, the orbital nearest the gap wasn't the defect's, the changed state wasn't found on it, or a calculation failed. The mean leaves such sites out.", "At 1 of the 6 sites it lies within the conduction band."]}, {"from_charge": "−1", "to_charge": "0", "above_valence_edge_in_hse06_ev": {"mean": 0.85, "sites": 1}, "below_conduction_edge_in_hse06_ev": {"mean": 3.77, "sites": 1}, "above_valence_edge_by_site_in_hse06_ev": [null, null, null, null, 0.85, null], "notes_on_hse06": ["At 5 of the 6 sites there is no value, as a carrier lay away from the defect, the orbital nearest the gap wasn't the defect's, the changed state wasn't found on it, or a calculation failed. The mean leaves such sites out."]}], "u_by_charge_in_hse06_ev": {"0": {"mean": -1.1, "standard_deviation": 0.53, "sites": 2}}, "states_in_hse06": [{"charge": "+1", "sites_where_it_is_the_lowest_of_the_charges_tried_somewhere_in_the_gap": 6, "sites_by_unpaired_electrons": {"0": 6}, "bonds_of_the_added_Cl": {"Hf": {"mean_number": 1.7, "mean_length_angstrom": 2.62}, "Si": {"mean_number": 0.8, "mean_length_angstrom": 2.15}}, "formation_energy_in_hse06_ev": {"mean": 1.01, "standard_deviation": 0.55, "sites": 6}, "formation_energy_in_r2scan_ev": {"mean": 1.62, "standard_deviation": 0.56, "sites": 6}}, {"charge": "0", "sites_by_where_its_carriers_lie": {"some trapped elsewhere in the film": 3, "on or beside the defect": 3}, "sites_where_it_is_the_lowest_of_the_charges_tried_somewhere_in_the_gap": 3, "sites_by_unpaired_electrons": {"1": 6}, "sites_by_element_with_most_spin": {"Hf": 3, "Si": 3}, "the_guests_spin_and_bonds_are_of": "the 3 of these sites with no carrier elsewhere", "spin_on_the_added_Cl_where_the_state_has_unpaired_electrons": {"mean": 0.16, "standard_deviation": 0.02, "sites": 3}, "bonds_of_the_added_Cl": {"Si": {"mean_number": 1.0, "mean_length_angstrom": 2.33}, "Hf": {"mean_number": 1.0, "mean_length_angstrom": 2.62}}, "formation_energy_in_hse06_ev": {"mean": 4.45, "standard_deviation": 0.6, "sites": 6}, "formation_energy_in_r2scan_ev": {"mean": 4.36, "standard_deviation": 0.61, "sites": 6}}, {"charge": "−1", "sites_by_where_its_carriers_lie": {"some trapped elsewhere in the film": 4, "on or beside the defect": 2}, "sites_where_it_is_the_lowest_of_the_charges_tried_somewhere_in_the_gap": 6, "sites_by_unpaired_electrons": {"0": 5, "2": 1}, "sites_by_element_with_most_spin": {"Hf": 1}, "the_guests_spin_and_bonds_are_of": "the 2 of these sites with no carrier elsewhere", "bonds_of_the_added_Cl": {"Si": {"mean_number": 1.0, "mean_length_angstrom": 2.24}, "Hf": {"mean_number": 1.0, "mean_length_angstrom": 2.82}}, "formation_energy_in_hse06_ev": {"mean": 7.46, "standard_deviation": 0.94, "sites": 6}, "formation_energy_in_r2scan_ev": {"mean": 6.43, "standard_deviation": 0.6, "sites": 5}}], "film": {"cells": 6, "atoms_in_a_cell": {"Hf": 20, "N": 20, "O": 50, "Si": 20}, "atoms_of_all_its_cells_by_number_of_bonds_in_r2scan": {"Hf": {"4": 2, "5": 24, "6": 61, "7": 29, "8": 3, "9": 1}, "N": {"3": 69, "4": 50, "5": 1}, "O": {"2": 114, "3": 172, "4": 14}, "Si": {"4": 116, "5": 4}}, "density_in_r2scan_rvv10_g_per_cm3": 6.23, "static_dielectric_constant_in_r2scan": 11.96, "electronic_dielectric_constant_in_r2scan": 3.82, "gap_in_hse06_ev": 4.39, "gap_in_r2scan_ev": 3.43, "cells_found_to_trap_one_hole_stably_with_nothing_added_in_hse06": "6 of 6", "level_of_that_hole_above_valence_edge_in_hse06_ev": {"mean": 0.72, "standard_deviation": 0.17, "sites": 6}, "cells_found_to_trap_one_electron_stably_with_nothing_added_in_hse06": "6 of 6", "level_of_that_electron_above_valence_edge_in_hse06_ev": {"mean": 3.81, "standard_deviation": 0.25, "sites": 6}}, "run_times": ["a batch of r²SCAN relaxations in our DFT code, 92 runs (110 atoms): 11 to 997 s each on 16 vCPUs (AMD EPYC).", "a batch of HSE06 relaxations in our DFT code, 34 runs (2 to 110 atoms): 10 to 1,316 s each on 16 vCPUs (AMD EPYC).", "a batch of HSE06 single points in our DFT code, 3 runs (110 atoms): 83 to 197 s each on 16 vCPUs (AMD EPYC)."]}